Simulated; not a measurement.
{"formula": "Sc4Ir3Zn", "space_group": "I4/mmm", "property": "electric field gradients and quadrupole couplings", "method": {"name": "r²SCAN", "program": "our DFT code", "known_error": "In our tests on 74 crystals, 83 quadrupole couplings of various elements lay typically 10% from the measured ones, and within 25% four times in five, though small ones can be far off."}, "notes": ["The gradients are for atoms at rest. Vzz is the tensor's principal value of largest size. A coupling is the size of eQVzz/h, for the isotope's tabulated quadrupole moment Q (Stone, IAEA, INDC(NDS)-0833, 2021). A site's number counts its element's sites in the structure's order. The gradients are calculated with harder PAW data than usual, which can change the gradients at elements other than Ir by about a tenth.", "Spin–orbit coupling is left out, which can move the gradients at and beside Ir. In our tests it moved some heavy elements' by next to nothing, and Bi's in Bi₂Se₃ by over half."], "caution": "Some of these results are doubtful; see the notes after them.", "values": {"sites": {"Sc": {"Vzz_1e21_V_per_m2": 1.4, "asymmetry": 0.41, "isotope": "45Sc", "quadrupole_coupling_size_MHz": 7.44, "highest_NQR_line_MHz": 1.57}, "Zn": {"Vzz_1e21_V_per_m2": 1.89, "asymmetry": 0.0, "isotope": "67Zn", "quadrupole_coupling_size_MHz": 5.59, "highest_NQR_line_MHz": 1.68}}}, "structure": {"cell": {"a": 4.535, "c": 13.173}, "sites": [["Sc", "8g", 0, 0.5, 0.1267], ["Ir", "2a", 0, 0, 0], ["Ir", "4e", 0, 0, 0.2513], ["Zn", "2b", 0, 0, 0.5]], "relaxed_in": "r²SCAN", "starting_structure": "a calculated one from the Alexandria database"}, "ground_state": {"method": "r²SCAN", "program": "our DFT code", "energy_above_hull_meV_per_atom": 15, "magnetic_order": "none"}, "notes_on_the_results": {"notes": ["At Ir1, a coarser mesh of k-points changes the gradient by 7%.", "At Ir2, a coarser mesh of k-points changes the gradient by 22%.", "By Löwdin's projections, Ir1's d orbitals hold 8.17 electrons, and dxy + dx²−y² − (dxz + dyz)/2 − dz² is +0.03, with z along the axis of Vzz; Ir2's d orbitals hold 8.12 electrons, and dxy + dx²−y² − (dxz + dyz)/2 − dz² is −0.04, with z along the axis of Vzz. These counts move charge from anions to cations, so they compare only between sites with like neighbours, and to about 0.03 electron. A positive imbalance makes Vzz more positive, but uneven p orbitals, which aren't counted, often outweigh it.", "The gradient at Ir1 and Ir2 is less sure than the known error says. In our repeats of gradients over 0.3 × 10²¹ V/m² that passed our other checks, our DFT code's and VASP's sizes differed by over a quarter at 17 of 48 sites of Ni and 12 of 44 of Ir, against 4% of all others.", "At Sc and Zn, a coarser mesh of k-points may change the gradient by up to a quarter, or by 0.04 × 10²¹ V/m² where it is small.", "The remaining notes are on the crystal's structure and ground state.", "The crystal lies 15 meV per atom above another structure of this formula, one built by analogy with a form of Sc₄Pt₃Zn, in space group R-3m."]}, "run_times": {"this_property": ["Our DFT code, r²SCAN single point with electric field gradients (8 atoms, 3,087 k-points, 800 eV cutoff): 39 s on 16 vCPUs (AMD EPYC).", "Our DFT code, r²SCAN single point with electric field gradients (8 atoms, 1,600 k-points, 800 eV cutoff): 85 s on 4 vCPUs (AMD EPYC).", "Our DFT code, r²SCAN single point (8 atoms, 800 k-points): 21 s on 4 vCPUs (AMD EPYC).", "Together these used 17 vCPU-minutes."]}}